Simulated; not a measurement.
{"material": "amorphous Zr₃₇La₃₄Al₂₉ oxide", "family": "amorphous high-κ oxides", "design": {"base": "Al", "second": "Zr", "second_percent": 37, "third": "La", "third_percent": 34, "fourth": null, "fourth_percent": 0, "nitrogen": 0}, "nominal_atomic_percent": {"Al": 10.8, "La": 12.66, "O": 62.76, "Zr": 13.78}, "method": "One cell of this glass, which learned potentials quenched from the melt and DFT then relaxed. One cell's values scatter about the glass's. Springs kept the hot anions from pairing. So fast a quench leaves more disorder than a real glass has, and the composition may really crystallise or unmix. VASP then calculated the cells in r²SCAN+rVV10 at one k-point, without spin. A cell counts as relaxed if no force is over 0.15 eV/Å. A learned potential proposes how the ions follow a strain or a field, and directions in which it slides are pinned. That can leave one cell's modulus a fifth too high. The moduli are Voigt's averages, an upper bound. Neighbours are counted within 1.32 times the cation's usual distance to its three nearest anions, and their means are over the cations. The mean bond length averages each kind of bond's median. The formation energy is from the elements' crystals and molecules, whose runs had their own cutoff and k-meshes, with no correction. The electrons' responses are plain r²SCAN's. The spectrum is of independent electrons on a finer mesh, with the empty bands raised by HSE06's shift. Tauc's line is fitted where α is 30,000 to 200,000 per cm, and no gap is given where it ends well below the cells' lowest transitions. The index is at 633 nm, from ε∞ in a finite field, with that spectrum's dispersion.", "check_against_measurements": {"summary": "Against measurements on dense films and bulk glasses of oxides and oxynitrides, this method's mean error, and its root-mean-square error in a change, were: density 1% low and 5% (45 cases); Young's modulus 18% low and 21% (29 cases); index 1% high and 3% (34 cases); dielectric constant κ 3% low and 37% (76 cases); Tauc gap 13% low and 23% (31 cases, and 1 with no value). Over amorphous materials of all sorts, they were 1% high and 2% for 50 bond lengths, and 1% high and 13% for 53 coordination numbers. No formation energy or thermal conductivity was compared.", "properties": {"density": {"bar": "met", "least_change_taken_as_resolved": "12%"}, "Young's modulus": {"bar": "missed, with an error in a change of 21% (23% among films), against a bar of 11% and 64% for predicting no change", "least_change_taken_as_resolved": "26%"}, "refractive index": {"bar": "missed, with an error in a change of 4.1% among films, against a bar of 3.5% and 19% for predicting no change", "least_change_taken_as_resolved": "7%"}, "dielectric constant κ": {"bar": "missed, with an error in a change of 37% (45% among films), against a bar of 15% and 90% for predicting no change", "least_change_taken_as_resolved": "57%"}, "Tauc gap": {"bar": "missed, with an error in a change of 23%, against a bar of 9% and 39% for predicting no change", "least_change_taken_as_resolved": "26%"}, "mean bond length": {"bar": "missed, with an error in a change of 2.7% among films, against a bar of 2% and 22% for predicting no change", "least_change_taken_as_resolved": "4%"}, "mean coordination number": {"bar": "missed, with an error in a change of 13% (15% among films), against a bar of 10% and 69% for predicting no change", "least_change_taken_as_resolved": "17%"}}}, "known_limit": "In the comparison with measurements, five of nine films with much La or Zr had a calculated κ of 1.6 to 1.8 times the measured one, though two of LaLuO₃ had a third too little. So a rise in κ that comes from adding either may not be real.", "atoms_in_the_cell": {"Al": 11, "La": 13, "O": 64, "Zr": 14}, "density_g_per_cm3": 5.254, "youngs_modulus_gpa": 118.818, "mean_coordination": 6.105, "mean_bond_length_angstrom": 2.221, "formation_energy_ev_per_atom": -3.604, "static_dielectric_constant": 19.763, "refractive_index": 2.005, "tauc_gap_ev": 5.379, "bulk_modulus_gpa": 111.201, "shear_modulus_gpa": 44.941, "electronic_dielectric_constant": 3.909, "hse06_gap_between_levels_at_gamma_ev": 5.395, "failures": [], "structure_from_the_learned_potential": {"cubic_cell_side_angstrom": 11.176, "positions_angstrom": {"Al": [[10.867, 2.983, 3.309], [1.229, 7.624, 2.795], [6.333, 5.95, 10.355], [2.246, 10.467, 10.785], [7.417, 7.75, 6.387], [0.024, 0.943, 9.83], [1.064, 7.184, 6.323], [3.191, 7.51, 0.247], [4.318, 7.59, 5.051], [6.382, 3.154, 0.763], [1.043, 5.329, 1.597]], "La": [[9.076, 7.624, 0.983], [1.712, 10.062, 7.492], [5.67, 6.485, 2.403], [9.865, 6.56, 4.5], [3.846, 6.775, 8.065], [11.136, 10.364, 3.874], [10.826, 3.52, 7.077], [9.808, 3.947, 10.829], [2.587, 4.782, 4.863], [1.83, 1.971, 1.507], [5.248, 10.744, 7.55], [8.803, 10.203, 9.17], [8.659, 0.778, 1.44]], "O": [[8.253, 9.937, 0.24], [6.853, 5.134, 4.565], [8.167, 5.685, 10.576], [0.764, 2.322, 8.99], [2.132, 0.379, 3.15], [4.953, 8.919, 4.081], [6.761, 3.035, 6.764], [6.871, 10.838, 5.628], [8.628, 3.667, 8.734], [1.947, 2.911, 6.571], [7.895, 8.413, 7.928], [9.68, 1.701, 6.131], [1.262, 7.644, 8.0], [8.146, 3.167, 1.287], [6.731, 7.677, 10.794], [10.58, 1.37, 2.664], [5.648, 10.438, 10.062], [6.739, 1.731, 10.786], [3.429, 11.016, 0.832], [0.877, 0.295, 0.058], [7.561, 0.817, 7.998], [2.164, 8.963, 3.373], [0.068, 8.303, 5.464], [11.001, 10.735, 8.767], [0.457, 5.561, 6.07], [3.158, 2.415, 10.586], [8.486, 5.901, 2.489], [6.007, 4.096, 2.257], [4.655, 6.273, 11.151], [2.088, 6.921, 1.459], [10.748, 8.235, 2.607], [3.869, 9.034, 7.649], [9.84, 7.953, 9.794], [8.296, 6.16, 6.68], [10.541, 5.607, 8.829], [5.709, 7.324, 6.196], [7.102, 8.37, 2.234], [1.286, 2.845, 4.01], [6.385, 5.905, 8.552], [3.245, 4.223, 8.729], [11.061, 6.013, 0.343], [1.097, 0.082, 5.64], [4.98, 1.811, 8.763], [5.818, 4.155, 10.57], [2.464, 4.326, 1.158], [7.229, 2.125, 3.961], [2.917, 0.118, 9.357], [4.939, 2.077, 1.322], [8.754, 10.6, 3.369], [4.111, 6.308, 3.874], [2.098, 8.742, 10.58], [4.403, 5.031, 6.496], [0.006, 3.792, 1.742], [0.844, 5.945, 3.328], [4.36, 8.556, 1.245], [3.955, 2.912, 4.252], [9.689, 3.913, 4.232], [8.063, 8.258, 4.875], [2.451, 6.251, 10.133], [9.656, 1.433, 10.494], [3.363, 0.784, 6.855], [6.022, 10.841, 2.208], [4.354, 0.376, 4.221], [2.783, 7.235, 5.89]], "Zr": [[4.698, 0.983, 10.69], [3.573, 4.464, 10.669], [7.017, 2.523, 8.868], [3.704, 10.11, 2.805], [8.649, 6.507, 8.732], [6.216, 9.362, 0.544], [7.823, 1.446, 5.9], [6.322, 5.028, 6.468], [5.308, 1.901, 3.309], [7.058, 9.727, 3.843], [0.543, 7.003, 9.794], [7.92, 4.122, 3.193], [2.518, 1.386, 5.029], [2.829, 2.253, 8.354]]}}, "structure_relaxed_by_dft": {"cubic_cell_side_angstrom": 11.165, "positions_angstrom": {"Al": [[10.855, 2.984, 3.315], [1.235, 7.617, 2.793], [6.326, 5.949, 10.34], [2.233, 10.463, 10.772], [7.399, 7.734, 6.377], [0.016, 0.958, 9.816], [1.059, 7.179, 6.315], [3.183, 7.504, 0.242], [4.309, 7.582, 5.054], [6.376, 3.158, 0.756], [1.048, 5.324, 1.596]], "La": [[9.066, 7.615, 0.977], [1.709, 10.042, 7.487], [5.664, 6.485, 2.414], [9.839, 6.554, 4.49], [3.842, 6.76, 8.065], [11.117, 10.355, 3.877], [10.824, 3.518, 7.049], [9.811, 3.947, 10.817], [2.584, 4.768, 4.85], [1.832, 1.974, 1.517], [5.247, 10.731, 7.556], [8.793, 10.164, 9.151], [8.666, 0.78, 1.432]], "O": [[8.248, 9.939, 0.242], [6.84, 5.141, 4.549], [8.157, 5.672, 10.58], [0.757, 2.339, 8.986], [2.146, 0.373, 3.149], [4.95, 8.899, 4.075], [6.755, 3.017, 6.751], [6.861, 10.802, 5.647], [8.59, 3.73, 8.709], [1.95, 2.911, 6.561], [7.879, 8.39, 7.917], [9.676, 1.702, 6.103], [1.267, 7.634, 7.991], [8.134, 3.158, 1.29], [6.734, 7.668, 10.786], [10.572, 1.37, 2.666], [5.645, 10.426, 10.05], [6.728, 1.729, 10.781], [3.425, 11.006, 0.825], [0.868, 0.31, 0.06], [7.575, 0.815, 7.995], [2.174, 8.944, 3.382], [0.06, 8.307, 5.465], [10.992, 10.726, 8.767], [0.453, 5.555, 6.063], [3.149, 2.413, 10.576], [8.499, 5.894, 2.492], [6.009, 4.117, 2.236], [4.647, 6.286, 11.104], [2.095, 6.912, 1.462], [10.744, 8.236, 2.59], [3.871, 9.017, 7.647], [9.823, 7.932, 9.777], [8.284, 6.149, 6.66], [10.54, 5.582, 8.825], [5.695, 7.304, 6.194], [7.096, 8.369, 2.228], [1.282, 2.84, 4.011], [6.378, 5.891, 8.539], [3.248, 4.221, 8.724], [11.058, 6.001, 0.348], [1.098, 0.075, 5.636], [4.979, 1.819, 8.755], [5.814, 4.159, 10.557], [2.474, 4.323, 1.176], [7.22, 2.124, 3.962], [2.903, 0.121, 9.341], [4.93, 2.093, 1.317], [8.739, 10.606, 3.388], [4.105, 6.297, 3.876], [2.079, 8.734, 10.576], [4.39, 5.02, 6.491], [0.015, 3.782, 1.737], [0.837, 5.94, 3.322], [4.354, 8.55, 1.232], [3.94, 2.895, 4.227], [9.684, 3.921, 4.24], [8.036, 8.232, 4.857], [2.441, 6.233, 10.127], [9.637, 1.465, 10.469], [3.37, 0.781, 6.85], [6.009, 10.839, 2.205], [4.365, 0.361, 4.232], [2.77, 7.232, 5.878]], "Zr": [[4.691, 0.988, 10.683], [3.579, 4.463, 10.666], [7.014, 2.521, 8.864], [3.699, 10.095, 2.802], [8.637, 6.461, 8.718], [6.211, 9.358, 0.541], [7.815, 1.426, 5.891], [6.309, 5.01, 6.458], [5.304, 1.878, 3.297], [7.044, 9.718, 3.846], [0.536, 6.996, 9.782], [7.909, 4.113, 3.192], [2.526, 1.378, 5.035], [2.827, 2.26, 8.347]]}}, "run_times": ["melt and quench on the learned potential PET-MAD-S 1.6 (with VASP's single points, to correct its pressure), 6 runs (102 atoms): 6,292 to 11,550 s each on 4 vCPUs (AMD EPYC).", "r²SCAN+rVV10 relaxation in VASP, 6 runs (102 atoms): 266 to 843 s each on 16 vCPUs (AMD EPYC, Intel Xeon).", "r²SCAN response to a field in VASP, 4 runs (102 atoms): 1,581 to 3,313 s each on 16 vCPUs (AMD EPYC, Intel Xeon).", "r²SCAN+rVV10 force constants in VASP, 4 runs (102 atoms): 683 to 1,119 s each on 16 vCPUs (AMD EPYC, Intel Xeon).", "r²SCAN+rVV10 elastic constants in VASP, 6 runs (102 atoms): 831 to 1,557 s each on 16 vCPUs (AMD EPYC, Intel Xeon).", "HSE06 levels in VASP, 4 runs (102 atoms): 249 to 559 s each on 16 vCPUs (AMD EPYC, Intel Xeon).", "r²SCAN optical spectrum in VASP, 4 runs (102 atoms): 786 to 1,486 s each on 16 vCPUs (AMD EPYC, Intel Xeon)."]}